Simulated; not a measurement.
{"formula": "BaGa2SiS6", "space_group": "P1", "property": "surface energy and band edges", "of": {"face": "(1 1 1)", "terminations": ["S (out of BaS3), with Ga2Si at 2.11 Å beneath it as cut", "S, with BaS2 (out of BaS3) at 0.14 Å and 2 S at 0.30 Å beneath it as cut"]}, "method": {"name": "r²SCAN on a slab", "program": "dft"}, "notes": ["The cut isn't flat, but goes round some atoms.", "The cut breaks 9.9 Ba–S (3.42 to 3.79 Å) and 3.7 Ga–S (2.26 to 2.32 Å) bonds per nm², for the two new faces together.", "The slab's two sides differ, so its energy and stress are their means, and any pair of numbers is in the order of the terminations.", "The slab is bare and stoichiometric. A learned potential (PET-OMat) chose its cut.", "The remaining notes are on the crystal's structure and ground state.", "The gap in r²SCAN is typically 20 to 30% too narrow, by our tests."], "caution": "Some of these results are doubtful; see the notes after them.", "values": {"mean_surface_energy_J_per_m2": null, "ionisation_energy_eV": null, "electron_affinity_eV": null}, "structure": {"cell": {"a": 6.167, "b": 6.251, "c": 6.412, "alpha": 99.25, "beta": 104.03, "gamma": 98.06}, "sites": [["Ba", "1a", 0, 0, 0], ["Ga", "1a", 0.5269, 0.3882, 0.8246], ["Ga", "1a", 0.7881, 0.527, 0.418], ["Si", "1a", 0.3709, 0.8157, 0.5566], ["S", "1a", 0.1132, 0.5954, 0.2998], ["S", "1a", 0.2443, 0.1177, 0.5805], ["S", "1a", 0.4237, 0.7284, 0.8695], ["S", "1a", 0.5669, 0.2587, 0.1388], ["S", "1a", 0.6794, 0.8636, 0.4655], ["S", "1a", 0.8668, 0.4395, 0.7527]], "relaxed_in": "r²SCAN", "starting_structure": "a calculated one from the Materials Project", "slab": {"atoms": 60, "thickness_A": 17.3, "surface_cell": {"a": 9.38, "b": 9.65, "gamma": 117.2}}}, "ground_state": {"method": "r²SCAN", "program": "dft", "energy_above_hull_meV_per_atom": 0, "magnetic_order": "none"}, "notes_on_the_results": {"notes": ["As cut, the slab has an electric field inside, from a polar cut or from charge that passes between its sides, and it wasn't relaxed. Another termination of this face needn't have one. Such a field tilts a slab's levels, and makes its energy depend on its thickness. So its figures are unreliable, and none is given as a value."], "on_the_method": {"known_error": "None applies, since it gives no value."}}, "run_times": {"this_property": ["The learned potential PET-OMat, first guess at the structure, which DFT may not use (10 atoms): 10 s on 4 vCPUs (Intel Xeon).", "The learned potential PET-OMat, screening and relaxations of candidate slabs, 4 runs (at most 128 atoms): from 72 s (1 face) to 9.8 min (20 faces) on 16 vCPUs, summing to 15 min.", "r²SCAN single point, 15 runs: from 10 s (40 atoms, 6 k-points, cell with vacuum) to 4.4 min (60 atoms, 45 k-points, cell with vacuum) on 16 vCPUs, summing to 21 min.", "r²SCAN single point, 6 runs: from 16 s (10 atoms, 4×4×4 k-mesh) to 64 s (30 atoms, 16 k-points, cell with vacuum) on 4 vCPUs, summing to 3.5 min.", "r²SCAN relaxation in a fixed cell (30 atoms, 9 k-points, cell with vacuum, 5 steps): 4 s on one H100 GPU.", "r²SCAN relaxation in a fixed cell, 3 runs (cell with vacuum): from 20 s (40 atoms, 6 k-points, 7 steps) to 62 s (60 atoms, 6 k-points, 11 steps) on 16 vCPUs, summing to 1.8 min.", "r²SCAN single point with band energies, 2 runs (cell with vacuum): 28 s (40 atoms, 16 k-points, bands at 20 k-points) and 3.9 min (60 atoms, 15 k-points, bands at 17 k-points) on 16 vCPUs.", "r²SCAN single point with band energies, 2 runs (10 atoms, bands at 1 k-point): 14 s (36 k-points) and 20 s (3×3×3 k-mesh) on 4 vCPUs (Intel Xeon).", "HSE06 single point with band energies (10 atoms, 3×3×3 k-mesh, bands at 7 k-points): 21 s on 16 vCPUs (Intel Xeon).", "HSE06 single point, 2 runs (cell with vacuum): 41 s (30 atoms, 4 k-points) and 2.5 min (40 atoms, 6 k-points) on 16 vCPUs (Intel Xeon).", "Together these used 12 vCPU-hours and 4 s of an H100.", "These runs were for 4 cuts of its faces together."]}}